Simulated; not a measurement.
{"formula": "KMgNpTe3", "space_group": "P2_1/m", "property": "effective masses", "method": {"name": "r²SCAN+rVV10 without spin–orbit coupling or phonons, as the bare bands' conductivity masses, averaged over each edge's carriers at 300 K", "program": "The DFT code and BoltzTraP2 26.3.1"}, "notes": ["A carrier's mass is the harmonic mean over directions.", "The distance to the next band is the least at one k-point, among the states within 0.1 eV of the edge.", "The moments are held in their order, which a real crystal may have lost at 300 K. Another order, even of nearly the same energy, can halve or double a heavy mass.", "In reality an actinide's 5f bands are much changed by spin–orbit coupling and by correlation, which are left out, so the figures for any edge that is made of them are only a rough guide.", "The remaining notes are on the crystal's structure and ground state.", "A partly filled 5f shell has several states in r²SCAN, and a calculation can end in one that is up to 0.1 eV per atom above the lowest, with another gap and another ranking of the magnetic orders.", "The ground state's moments on neptunium are the spins alone, without the orbital moments that spin–orbit coupling brings. The real moments on neptunium, and their order, may be quite different, or they may vanish.", "With moments on an open 5f shell, the gap in r²SCAN+rVV10 was typically one to two thirds of HSE06's in our tests, both without spin–orbit coupling, which may narrow them.", "With spin–orbit coupling a gap in r²SCAN+rVV10 is usually too narrow, so it needn't be nearer the real one than the gap without.", "r²SCAN+rVV10 can choose the wrong magnetic order, or give one to a crystal that really has none."], "caution": "Some of these results are doubtful; see the notes after them.", "values": {"electron_mass_mₑ": 1.3, "electron_masses_by_direction_mₑ": {"along b": 0.94, "at 2° from a": 1.0, "at 2° from the normal to the ab plane": 5.1}, "electron_density_of_states_mass_mₑ": 1.2, "effective_density_of_conduction_states_at_300_K_per_cm3": 3.2e+19, "distance_to_the_next_conduction_band_of_its_spin_eV": 0.07, "hole_mass_mₑ": 3.6, "hole_masses_by_direction_mₑ": {"along b": 1.8, "at 5° from a": 4.3, "at 5° from the normal to the ab plane": 29}, "hole_density_of_states_mass_mₑ": 3.0, "effective_density_of_valence_states_at_300_K_per_cm3": 1.3e+20, "distance_to_the_next_valence_band_of_its_spin_eV": 0.02}, "structure": {"cell": {"a": 9.541, "b": 4.565, "c": 10.46, "beta": 105.01}, "sites": [["K", "2e", 0.2022, 0.25, 0.2327], ["Mg", "2e", 0.0852, 0.25, 0.6066], ["Np", "2e", 0.672, 0.25, 0.1399], ["Te", "2e", 0.0991, 0.25, 0.8705], ["Te", "2e", 0.5451, 0.25, 0.8321], ["Te", "2e", 0.7851, 0.25, 0.4699]], "relaxed_in": "r²SCAN+rVV10", "starting_structure": "a calculated one from the Alexandria database"}, "ground_state": {"method": "r²SCAN+rVV10", "program": "dft", "energy_above_hull_meV_per_atom": 0, "magnetic_order": "antiferromagnetic"}, "notes_on_the_results": {"notes": ["Spin–orbit coupling, which is left out, takes much of r²SCAN+rVV10's gap, so the real masses may be far from these, and even several times lighter.", "The magnetic cell is twice as large as the crystal's primitive cell. That folds the bands, so the next band can be the same one, brought from another wavevector.", "The remaining notes are on the crystal's structure and ground state.", "The ground state's band edges weren't searched for again with spin–orbit coupling, so its gap with that may be too wide."], "on_the_method": {"known_error": "We have no test on magnets or on bands as narrow as its holes', whose masses depend strongly on the functional, and whose real carriers often hop as small polarons."}}, "run_times": {"this_property": ["r²SCAN+rVV10 single point with band energies, 5 runs (24 atoms, 48 k-points, spin-polarised): from 5.1 min (bands at 25 k-points) to 14 min (bands at 320 k-points) on 16 vCPUs (Intel Xeon), summing to 46 min.", "BoltzTraP2, band interpolation and Boltzmann transport (24 atoms, 36 bands, 246 irreducible k-points): 7 s on 4 vCPUs (Intel Xeon).", "Together these used 12 vCPU-hours."]}}